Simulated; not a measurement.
{"formula": "MgCuIn", "space_group": "P-62m", "property": "electric field gradients and quadrupole couplings", "method": {"name": "r²SCAN", "program": "dft", "known_error": "In our tests on 74 crystals, 83 quadrupole couplings of various elements lay typically 10% from the measured ones, and within 25% four times in five, though small ones can be far off."}, "notes": ["The gradients are for atoms at rest. Vzz is the tensor's principal value of largest size. A coupling is the size of eQVzz/h, for the isotope's tabulated quadrupole moment Q (Stone, IAEA, INDC(NDS)-0833, 2021). A site's number counts its element's sites in the structure's order.", "Spin–orbit coupling is left out, which can move the gradients at and beside In. In our tests it moved some heavy elements' by next to nothing, and Bi's in Bi₂Se₃ by over half."], "caution": "Some of these results are doubtful; see the notes after them.", "structure": {"cell": {"a": 7.562, "c": 3.288}, "sites": [["Mg", "3f", 0.3816, 0, 0], ["Cu", "1a", 0, 0, 0], ["Cu", "2d", "1/3", "2/3", 0.5], ["In", "3g", 0.7146, 0, 0.5]], "relaxed_in": "r²SCAN", "starting_structure": "a guess, made by putting other elements into a known structure and scaling its cell"}, "values": {"sites": {"Mg": {"Vzz_1e21_V_per_m2": -0.28, "asymmetry": 0.64, "isotope": "25Mg", "quadrupole_coupling_size_MHz": 1.34, "highest_NQR_line_MHz": 0.376}, "Cu1": {"Vzz_1e21_V_per_m2": 1.84, "asymmetry": 0.0, "Vzz_axis": "along c", "isotope": "63Cu", "quadrupole_coupling_size_MHz": 9.8, "highest_NQR_line_MHz": 4.9}, "Cu2": {"Vzz_1e21_V_per_m2": 2.71, "asymmetry": 0.0, "Vzz_axis": "along c", "isotope": "63Cu", "quadrupole_coupling_size_MHz": 14.4, "highest_NQR_line_MHz": 7.2}, "In": {"Vzz_1e21_V_per_m2": 9.0, "asymmetry": 0.14, "isotope": "115In", "quadrupole_coupling_size_MHz": 168, "highest_NQR_line_MHz": 27.9}}}, "ground_state": {"method": "r²SCAN", "program": "dft", "energy_above_hull_meV_per_atom": 30, "magnetic_order": "none"}, "notes_on_the_results": {"notes": ["At Cu1, a coarser mesh of k-points changes the gradient by 7%.", "At Cu2, a coarser mesh of k-points changes the gradient by 6%.", "By Löwdin's projections, Cu1's d orbitals hold 9.77 electrons, and dxy + dx²−y² − (dxz + dyz)/2 − dz² is +0.01, with z along the axis of Vzz; Cu2's d orbitals hold 9.82 electrons, and dxy + dx²−y² − (dxz + dyz)/2 − dz² is −0.04, with z along the axis of Vzz. These counts move charge from anions to cations, so they compare only between sites with like neighbours, and to about 0.03 electron. A positive imbalance makes Vzz more positive, but uneven p orbitals, which aren't counted, often outweigh it.", "At Mg and In, a coarser mesh of k-points may change the gradient by up to a quarter, or by 0.04 × 10²¹ V/m² where it is small."]}, "run_times": {"this_property": ["r²SCAN single point with electric field gradients (9 atoms, 3,025 k-points): 26 s on 16 vCPUs (AMD EPYC).", "r²SCAN single point with electric field gradients (9 atoms, 1,539 k-points): 46 s on 4 vCPUs (AMD EPYC).", "r²SCAN single point (9 atoms, 735 k-points): 32 s on 4 vCPUs (AMD EPYC).", "Together these used 12 vCPU-minutes."]}}